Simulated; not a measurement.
{"formula": "Ho3CuSiS7", "space_group": "P6_3", "property": "surface energy and band edges", "of": {"face": "(1 1 -2 1)", "terminations": ["S (out of Ho2SiS), with S at 1.07 Å, S at 1.60 Å and Si at 1.93 Å beneath it as cut", "S, with S at 0.39 Å, S at 0.94 Å, S at 1.07 Å, Cu at 1.25 Å, Ho at 1.48 Å, S at 1.61 Å, Ho2Si (out of Ho2SiS) at 1.77 Å and S at 2.25 Å beneath it as cut"]}, "method": {"name": "r²SCAN on a slab", "program": "our DFT code"}, "notes": ["The cut isn't flat, but goes round some atoms.", "The cut breaks 16.4 Ho–S (2.74 to 3.14 Å) bonds per nm², besides 1.6 Ho–Cu (3.09 Å) and 0.8 Cu–Cu (2.84 Å) contacts, for the two new faces together.", "The slab's two sides differ, so its energy and stress are their means, and any pair of numbers is in the order of the terminations.", "The slab is bare and stoichiometric. A learned potential (PET-OMat) chose its cut.", "The remaining notes are on the crystal's structure and ground state.", "Ho is calculated as trivalent, with its 4f electrons held in the core, so their moment and levels are left out. Its PAW file is pslibrary's, regenerated with an added f projector that was set by agreement with VASP.", "r²SCAN puts Cu's and Ag's filled d levels too high, so such a compound's gap is typically 0.6 to 1.1 eV too narrow, and can close."], "caution": "Some of these results are doubtful; see the notes after them.", "structure": {"cell": {"a": 9.817, "c": 5.685}, "sites": [["Ho", "6c", 0.1303, 0.3576, 0], ["Cu", "2a", 0, 0, 0.4515], ["Si", "2b", "1/3", "2/3", 0.5892], ["S", "2b", "1/3", "2/3", 0.2197], ["S", "6c", 0.0958, 0.2579, 0.4687], ["S", "6c", 0.1058, 0.5824, 0.7388]], "relaxed_in": "r²SCAN", "starting_structure": "a calculated one from the Materials Project", "slab": {"atoms": 120, "thickness_A": 18.6, "surface_cell": {"a": 11.34, "b": 11.34, "gamma": 97.1}}}, "values": {"mean_surface_energy_J_per_m2": null, "ionisation_energy_eV": null, "electron_affinity_eV": null}, "ground_state": {"method": "r²SCAN", "program": "our DFT code", "energy_above_hull_meV_per_atom": 0, "magnetic_order_without_4f_moments": "none"}, "notes_on_the_results": {"notes": ["As cut, the slab has an electric field inside, from a polar cut or from charge that passes between its sides, and it wasn't relaxed. Another termination of this face needn't have one. Such a field tilts a slab's levels, and makes its energy depend on its thickness. So its figures are unreliable, and none is given as a value."], "on_the_method": {"known_error": "None applies, since it gives no value."}}, "run_times": {"this_property": ["The learned potential PET-OMat, first guess at the structure, which DFT may not use (24 atoms): 12 s on 4 vCPUs (Intel Xeon).", "The learned potential PET-OMat, screening and relaxations of candidate slabs, 5 runs (at most 128 atoms): from 64 s (1 face) to 12 min (13 faces) on 16 vCPUs, summing to 20 min.", "Our DFT code, r²SCAN relaxation in a fixed cell, 6 runs (cell with vacuum): from 32 s (48 atoms, 6 k-points, 5 steps) to 99 s (120 atoms, 3 k-points, 6 steps) on 16 vCPUs (AMD EPYC), summing to 5.9 min.", "Our DFT code, r²SCAN single point, 23 runs: from 15 s (48 atoms, 6 k-points, cell with vacuum) to 15 min (120 atoms, 30 k-points, cell with vacuum) on 16 vCPUs (AMD EPYC), summing to 67 min.", "Our DFT code, r²SCAN single point, 5 runs (24 atoms): from 20 s (45 k-points) to 34 s (36 k-points) on 4 vCPUs (AMD EPYC), summing to 2.3 min.", "Our DFT code, r²SCAN single point with band energies, 3 runs (bands at 18 k-points, cell with vacuum): from 99 s (72 atoms, 12 k-points) to 5.1 min (120 atoms, 8 k-points) on 16 vCPUs, summing to 11 min.", "Our DFT code, r²SCAN single point with band energies (24 atoms, 36 k-points, bands at 1 k-point): 21 s on 4 vCPUs (AMD EPYC).", "Our DFT code, HSE06 single point with band energies (24 atoms, 36 k-points, bands at 2 k-points): 3.6 min on 16 vCPUs (AMD EPYC).", "Our DFT code, HSE06 single point, 3 runs (cell with vacuum): from 28 min (48 atoms, 6 k-points) to 36 min (72 atoms, 3 k-points) on 16 vCPUs (AMD EPYC), summing to 95 min.", "Together these used 54 vCPU-hours.", "These runs were for 9 cuts of its faces together."]}}